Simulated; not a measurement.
{"formula": "BiCoSe", "space_group": "P2_13", "property": "point defect", "of": {"defect": "Cl on Se's site"}, "method": {"name": "DD-RSH-CAM supercell at one k-point, with the atoms held where r²SCAN left them after a search in PBEsol, and corrected for its size", "program": "VASP 6.6.1, with our DFT code for the band gap and the permittivities, and pydefect 0.10.1 for the correction", "known_error": "Seventeen donors' levels were 0.19 eV from measured ones on average, but the six deeper than 0.1 eV were 0.4 off and the worst 1.7."}, "notes": ["The remaining notes are on the crystal's structure and ground state.", "Without spin–orbit coupling, the gap in r²SCAN of a compound of Pb, Bi or Po can be far wider than the real one, as it is in PbTe and Bi₂Te₃.", "With spin–orbit coupling a gap in r²SCAN is usually too narrow, so it needn't be nearer the real one than the gap without.", "r²SCAN puts the magnetic metals Cr, Fe and Co too low in energy beside many of their compounds, so this crystal's energy above the hull may be too high."], "caution": "Some of these results are doubtful; see the notes after them.", "structure": {"cell": {"a": 6.133}, "sites": [["Bi", "4a", 0.3658, 0.3658, 0.3658], ["Co", "4a", 0.0172, 0.0172, 0.0172], ["Se", "4a", 0.6257, 0.6257, 0.6257]], "relaxed_in": "r²SCAN", "starting_structure": "a calculated one from the Alexandria database"}, "values": {"stable_charges": null, "transition_levels": null}, "ground_state": {"method": "r²SCAN", "program": "our DFT code", "energy_above_hull_meV_per_atom": 115, "magnetic_order": "none"}, "notes_on_the_results": {"notes": ["Those differ slightly, which adds to the error of any difference between the runs, and can by itself fail a check.", "Charges from +1 to −1 were calculated, in a supercell of 48 atoms whose images lie 10.6 Å apart. There, at one mean-value k-point, away from Γ, VASP relaxed ten defect structures with PBEsol, and then, with r²SCAN, the best at each charge that the defect held. A relaxation stops, often at its first step in the second functional, once it is predicted to gain under 4 meV more in the first or 8 meV in the second, and that gain is counted. One that runs out of steps may have up to 50 meV left. The size correction (after Kumagai and Oba) uses a static permittivity of 35, from our DFT code's perturbation theory with r²SCAN. That functional gives this crystal a direct gap of only 0.54 eV, so the permittivity is a rough one, from a coarse k-mesh that avoids the points of high symmetry.", "VASP then ran DD-RSH-CAM on two of the defect's structures and on the perfect cell, with the atoms held. Those are the states that were stable in r²SCAN or might become so, and the hybrid hasn't tested any other charge. The valence-band top is the perfect cell's highest level, moved by r²SCAN's step from its k-point to the true top, and the gap of 1.1 eV is DD-RSH-CAM's by our DFT code. These values leave out spin–orbit coupling, which narrows the ground state's gap by 0.11 eV. DD-RSH-CAM's share of exact exchange falls from 100% at short range to 3% at long range, which is the inverse of the crystal's electronic permittivity, and is half way between at 0.4 Å. Where a band edge is made of d levels whose shell isn't full, DD-RSH-CAM's gap can be far too wide: by 1 to 3 eV in the monoxides from MnO to NiO (Liu et al., 2020, J. Phys.: Condens. Matter 32, 015502). In our tests it is 0.7 eV too wide in TiO₂, whose shell is empty, and in LiCoO₂, whose cobalt has no moment, it is 6.5 eV where HSE06 gives 4.2.", "Its levels in DD-RSH-CAM aren't settled, since not every run finished soundly.", "Counting from the valence-band top, the study from r²SCAN's energies, in HSE06's gap of 0.8 eV, has (+1/0) shallow, about 0.035 eV from the conduction-band bottom by a hydrogen-like model.", "These further numbers aren't settled. DD-RSH-CAM has only a state at a charge of +1, and so no level.", "The remaining notes are on the crystal's structure and ground state.", "Learned potentials relaxed some other structures of this formula and put them higher, and DFT didn't calculate them, so one may still be lower."]}, "run_times": {"this_property": ["Our DFT code, r²SCAN DFPT permittivity and Born charges with their ground state (12 atoms, 250 k-points, further k-points of its own for the field's response): 83 s on 16 vCPUs (Intel Xeon).", "Our DFT code, RPA@r²SCAN dielectric matrix at one q-point with its ground state (12 atoms, 4 k-points, 962 empty bands, 150 eV screening cutoff): 26 s on 16 vCPUs (Intel Xeon).", "Our DFT code, DD-RSH-CAM single point (12 atoms, 54 k-points): 82 s on 16 vCPUs (Intel Xeon).", "Our DFT code, DD-RSH-CAM's screened stand-in single point with band energies (12 atoms, 54 k-points, bands at 3 k-points): 3.6 min on 16 vCPUs (Intel Xeon).", "Our DFT code, HSE06 single point with band energies (12 atoms, 54 k-points, bands at 3 k-points): 2.3 min on 16 vCPUs (Intel Xeon).", "Our DFT code, HSE06 single point (12 atoms, 54 k-points): 58 s on 16 vCPUs (Intel Xeon).", "Our DFT code, r²SCAN single point with band energies (12 atoms, 5×5×5 k-mesh, bands at 4 k-points): 24 s on 4 vCPUs (Intel Xeon).", "Our DFT code, r²SCAN DFPT permittivity and Born charges with their ground state (12 atoms, 32 k-points): 28 min on 4 vCPUs (Intel Xeon).", "Our DFT code, r²SCAN DFPT Γ-point phonons with their ground state (12 atoms, 32 k-points): 23 min on 16 vCPUs (Intel Xeon).", "pydefect, finite-size charge corrections, 10 runs: 2 to 3 s each on 4 vCPUs (AMD EPYC), summing to 21 s.", "Its runs, timed or not, include those on the perfect crystal, and the semilocal search for the defect's structures."]}}